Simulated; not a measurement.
{"formula": "AuVO4", "space_group": "Cc", "property": "relaxed structure and formation energy", "method": {"name": "r²SCAN+rVV10", "program": "our DFT code", "known_error": "On layered crystals in our tests, it missed measured formation enthalpies by 0.08 eV per atom and volumes by 1.9% on average. Its competing phases and elements may have used any of our builds. Put on one zero, their energies agreed within 0.13 meV per atom in nine of ten, but about one magnetic run in fifty ended in another state."}, "notes": ["The values with spin–orbit coupling rest on a further run, with no atom moved. All the others leave it out. In our tests on six compounds, our DFT code and VASP differed by 0.01 eV per atom on average in the coupling's effect on the formation energy.", "The hull is built from a list of measured and predicted phases of these elements, in the same method. Most of those were relaxed by a learned potential and then loosely by DFT, which in a few left the potential's cell as it was.", "In our tests the cohesive energies of 22 transition metals missed by 0.4 eV per atom on average, and a compound carries its elements' errors in proportion.", "A label such as O1 counts that element's sites, in the structure's order.", "The formation energy is relative to fcc Au, bcc V and O₂ molecules.", "Our list of phases has no other structure of this formula, so none was compared.", "In our tests on compounds of Rh, Ir, Pd, Pt or Au with oxygen or a halogen, the gap in r²SCAN+rVV10 was typically 30 to 50% narrower than HSE06's, which may itself be too wide.", "With spin–orbit coupling a gap in r²SCAN+rVV10 is usually too narrow, so it needn't be nearer the real one than the gap without."], "values": {"formation_energy_eV_per_atom": -1.397, "energy_above_hull_meV_per_atom": 137, "cohesive_energy_eV_per_atom": 4.75, "band_gap_eV": 1.84, "gap_is_direct": false, "least_direct_gap_eV": 2.05, "density_g_per_cm3": 5.77, "volume_Å3_per_atom": 14.97, "magnetic_order": "none", "formation_energy_with_spin_orbit_eV_per_atom": -1.412, "band_gap_with_spin_orbit_eV": 1.7, "least_direct_gap_with_spin_orbit_eV": 1.94, "dimensions_of_bonding": 2, "is_polar": true, "nearest_neighbours_Å": {"V–O": 1.7, "Au–O": 1.97}, "neighbours": {"Au": "5 O (4 at 1.97 to 2.03 and 1 at 2.72 Å) and 1 V at 2.68 Å [AuO₄ square, angles 79 to 98°; 1 more O at 2.96 Å]", "V": "4 O at 1.70 to 1.74 Å [VO₄ tetrahedron, angles 96 to 120°]", "O1": "1 V at 1.72 Å and 1 Au at 1.97 Å (V–O–Au 130°)", "O2": "1 V at 1.74 Å and 1 Au at 2.01 Å (V–O–Au 91°)", "O3": "1 V at 1.70 Å and 1 Au at 1.98 Å (V–O–Au 125°)", "O4": "1 V at 1.73 Å and 2 Au at 2.03 and 2.72 Å"}, "lowest_mixture_of_other_formulas": [{"formula": "V2O5", "space_group": "P4/n", "share_of_atoms": 0.583, "formation_energy_eV_per_atom": -2.507, "structure_is_from": "our own calculations"}, {"formula": "Au2O3", "space_group": "Fdd2", "share_of_atoms": 0.417, "formation_energy_eV_per_atom": -0.173, "structure_is_from": "the Materials Project"}], "energy_above_that_mixture_meV_per_atom": 137}, "structure": {"cell": {"a": 5.726, "b": 10.612, "c": 6.182, "beta": 106.97}, "sites": [["Au", "4a", 0, 0.1321, 0], ["V", "4a", 0.0937, 0.3377, 0.6253], ["O", "4a", 0.1041, 0.1894, 0.7401], ["O", "4a", 0.147, 0.3222, 0.3639], ["O", "4a", 0.3435, 0.0819, 0.1454], ["O", "4a", 0.3622, 0.4174, 0.7546]], "relaxed_in": "r²SCAN+rVV10", "before_relaxation": {"source": "a calculated one from the Alexandria database", "space_group": "Cc", "cell": {"a": 5.829, "b": 11.803, "c": 6.269, "beta": 108.8}, "sites": [["Au", "4a", 0, 0.1379, 0], ["V", "4a", 0.0955, 0.3412, 0.6285], ["O", "4a", 0.1166, 0.2107, 0.7659], ["O", "4a", 0.1467, 0.3144, 0.3682], ["O", "4a", 0.3431, 0.0829, 0.1369], ["O", "4a", 0.3623, 0.4225, 0.7413]]}}, "notes_on_the_results": {"notes": ["DFT reaches this structure both by itself and after a learned potential has taken the relaxation's first steps. No distortion of lower symmetry was looked for, except any that an order of spins or orbitals brings, so the crystal may be unstable against one.", "Through its 5 O, Au shares an edge with 1 V, and corners with 2 Au (Au–O–Au 122°) and 3 V. Through its 4 O, V shares an edge with 1 Au, and corners with 3 Au.", "The strongest bonds, judged by their lengths, form layers, and the shortest contact between those is Au–O at 2.72 Å.", "The V₂O₅ in the mixture lies 13 meV per atom below a measured form, which is in space group Pmmn (COD 2020756).", "No moments survive from a start with parallel spins.", "The band gap is indirect, from a point near k = (0, 0.41, 0) to a point near k = (0.51, 0, −0.59). The least direct gap lies at the zone-boundary point k = (0.5, 0.5, −0.5). Here k is in the reciprocal axes of the conventional cell."]}, "run_times": {"relaxation_and_ground_state": ["The learned potential PET-OMat, first guess at the structure, which DFT may not use (12 atoms): 8 s on 4 vCPUs (AMD EPYC).", "Our DFT code, r²SCAN+rVV10 single point, 3 runs (12 atoms): from 9 s (36 k-points) to 17 s (45 k-points, spin-polarised) on 4 vCPUs (AMD EPYC), summing to 42 s.", "Our DFT code, r²SCAN+rVV10 relaxation, 4 runs (12 atoms): from 8 s (60 k-points, 2 steps) to 15 s (45 k-points, 10 steps) on 16 vCPUs (AMD EPYC), summing to 45 s.", "Our DFT code, r²SCAN+rVV10 relaxation (12 atoms, 36 k-points, 4 steps): 12 s on 4 vCPUs (AMD EPYC).", "Our DFT code, r²SCAN+rVV10 single point with band energies (12 atoms, 60 k-points, bands at 95 k-points): 9 s on 16 vCPUs (AMD EPYC).", "Our DFT code, r²SCAN+rVV10 single point with band energies (12 atoms, 60 k-points, bands at 44 k-points): 16 s on 4 vCPUs (AMD EPYC).", "Our DFT code, r²SCAN+rVV10+SOC single point with band energies, 2 runs (12 atoms, 36 k-points): 9 s (bands at 13 k-points) and 13 s (with a search for the band edges over many further k-points) on 16 vCPUs (AMD EPYC).", "Together these used 25 vCPU-minutes."]}}